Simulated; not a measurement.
{"reaction": "[Fe(C₅H₇O₂)(H₂O)₄]²⁺ + e⁻ ⇌ [Fe(C₅H₇O₂)(H₂O)₄]⁺", "what": "Reduction of Fe(III) with 1 × acetylacetonate, at a net charge of +2, to Fe(II), with no proton", "ligand": {"name": "acetylacetonate", "as_a_neutral_molecule": "C₅H₈O₂", "SMILES_without_its_movable_protons,_and_with_its_donors_numbered": "CC(=[O:1])[CH-:3]C(C)=[O:2]"}, "about": "An equilibrium in water at 25 °C and infinite dilution, of the sort that decides what wet etches, cleans and polishes dissolve and keep in solution. A complex here has one central atom, and is given in its lowest form found, with whatever number of bound waters that has. Ions and ligands are crossed to fill series, so many of these species would really precipitate, polymerise or react further, or form too slowly to be seen, and none of that is considered.", "series": ["Reduction of M(III) with 1 × acetylacetonate, at a net charge of +2, to M(II), with no proton", "Reduction of Fe(III) with 1 × L, at a net charge of +2, to Fe(II), with no proton", "Reduction of Fe(III) with n × acetylacetonate, at a net charge of +3 − n, to Fe(II), with no proton", "Reduction of Fe(III) with 1 × acetylacetonate, at a net charge of q, to Fe(II), with no proton"], "method": {"solvent": "There are two models of the water, both inside a continuum. The fuller one gives each solute 12 explicit outer waters, beyond any that are bound to its centre. The other has no outer waters. The continuum has no hydrogen bonds, and hydrates small or highly charged ions too weakly, so without outer waters a reaction that neutralises charge is often too favourable by many powers of ten.", "structures": "The learned potential OrbMol-v2, with a cheap continuum and corrections from DFT, searched the number of bound waters, the donors, the protons' places, the shape and the conformation. The lowest forms were then relaxed in B3LYP-D4 by PySCF, in C-PCM water with SMD's radii, with def2-SVP on H to F, def2-TZVP on heavier atoms (less the main groups' f functions), and diffuse functions on N, chalcogens and halogens. They were ranked by their free energy in ωB97M-V, the main method, less 8 kJ/mol for each bound water, which is our estimate of its gain from outer waters. The lowest was given outer waters, as were any close second and any likely form with one or two more bound waters, which may last only among outer ones. The lowest of those was then taken, by that method and the potential's vibrations, or by DFT's own where those were in doubt. It's used in every method. The model with no outer waters uses the form from which that cluster was begun, which needn't be its own lowest. Except under its clusters, a species is described below as it is with no outer waters.", "outer_waters": "The learned potential searched about 250 arrangements of the outer waters on that form, and B3LYP-D4 relaxed the whole of the likeliest cluster in which the solute keeps its protons and ligands. Its vibrations are from one-sided differences of DFT's forces, less the potential's estimate of their anharmonic error. A solute X has the chemical potential of X(H₂O)₁₂, less that of (H₂O)₁₂ at a twelfth of the liquid's concentration. One minimum so stands for the liquid's many arrangements. Bound waters may come off as it relaxes, which leaves more than 12 outer ones, and those further ones are subtracted at water's own chemical potential. The solute's conformation isn't searched again among the waters, so it may keep an inner hydrogen bond that they would really open. A free ligand, or an ion with only water's ligands, usually has the mean of two or three independent searches. Any CCSD(T) value with outer waters is ωB97M-V's, plus what CCSD(T) changes in the reaction without them, in which each proton is for this counted as H₃O⁺ less H₂O. There is none if a species has another form among the waters.", "free_energies": "All methods share the terms for nuclear motion: a rigid rotor with B3LYP-D4's unscaled harmonic vibrations, from differences of its forces, with Grimme's free-rotor entropy for modes under about 100 cm⁻¹. Small imaginary wavenumbers, which waters' nearly free turns often give, count as real. The terms include the spin's multiplicity and the symmetry number, which for a complex and its clusters is that of its donors on the nearest ideal polyhedron, halved if it's chiral and its ligand isn't. A linear complex has the whole molecule's, if that is larger. Other forms, conformers and orbital degeneracy aren't counted. Solutes are at 1 mol/L, and water is the pure liquid.", "stand_ins": "So it searched again, with a closed-shell element standing in for the centre, for the forms of [Fe(C₅H₇O₂)(H₂O)₄]²⁺. DFT relaxed both results with the real element, and the second was taken if it was clearly lower or a new form.", "energies": "Final energies are single points by PySCF, in the def2-TZVPD basis with density fitting, in SMD's continuum of water at 25 °C, with SMD18's radii for Br and I and at least 2 Å for each metal. Elements past Kr have def2's scalar-relativistic core potentials, and there is no other relativity, no spin–orbit coupling and no counterpoise correction. The second continuum is C-PCM, with 1.2 times the van der Waals radii (1.32 Å for H, and at least 2.4 Å for metals) and no surface tensions. The values in a vacuum are on the same structures. There most ions with two or more negative charges don't bind their last electrons, which only the basis holds in. ωB97M-V was repeated in def2-QZVPPD, as a check of the basis. Psi4 repeated ωB97M-V as a second code, with PCMSolver's IEF-PCM on the same spheres, in the median of five tilings. It began from PySCF's orbitals in a small basis, and took from PySCF SMD's surface tensions and any core potentials' integrals. Open shells are unrestricted. Several fillings of the centre's open shell were tried where its levels lie close.", "water": "With outer waters, a water molecule's chemical potential is the step from (H₂O)₁₂ to (H₂O)₁₃, by the means of about 16 searches of each. Without them, it's that of one molecule in the continuum, at 55.34 mol/L.", "protons": "With outer waters, the proton's chemical potential is calculated, as the step from (H₂O)₁₂ to H⁺(H₂O)₁₂. Without them it isn't calculated: its hydration free energy is −1112.5 kJ/mol, which Tissandier and colleagues derived from measurements (as given by Kelly, Cramer and Truhlar, J. Phys. Chem. B 111, 408).", "electrons": "The electron is at the standard hydrogen electrode, with H₂ gas at 1 bar calculated in the same method.", "properties": "Charges, spins and Wiberg's bond orders are of ωB97M-V's orbitals in SMD, in intrinsic atomic orbitals that are built on the free atoms' Hartree–Fock orbitals. The frontier levels are that calculation's too, where the lowest empty one is often a diffuse state, and the dipole is about the centre of mass.", "tests": "Of 464 species that were searched again with twice the starts, 13 came out over 14 kJ/mol lower with outer waters, which is 2.5 powers of ten in a constant, and 13 as much higher. The largest fall was 25 kJ/mol. Of 925 searches of outer waters on ions that had several, 1 ended over 25 kJ/mol above their middle one, or the lower of two. Such a stray is left out, but wouldn't be noticed in a complex with a ligand, which nearly always has only one. In 189 reactions with no outer waters, ωB97M-V/def2-QZVPPD was 2.9 kJ/mol from the main method on average (4.2% of their free energies' mean size). In 189 reactions with no outer waters, ωB97M-V by Psi4 was 0.9 kJ/mol from the main method on average (1.3% of their free energies' mean size).", "runs": "The runs below include those on rival forms, whose warnings needn't apply to the forms that are used."}, "results": [{"model": "with 12 outer waters", "equation": "[Fe(C₅H₇O₂)(H₂O)₄]²⁺ + e⁻ ⇌ [Fe(C₅H₇O₂)(H₂O)₄]⁺", "known_error": "Against 76 potentials that were measured, or follow from measured constants, ωB97M-V's values with 12 outer waters were 0.20 V off on average (34% of their mean size), with a mean error of +0.12. The other methods' average misses were: PBE0-D3(BJ) 0.19, r²SCAN-D4 0.31, CCSD(T) 0.08 (on 12). Between like-charged cases that differ only in the ion or the ligand, the 104 changes were off by 35% of their measured mean size, and 96% of the 83 of 0.2 V or more had the right sign. Within one oxidation state, the 46 changes were off by 14% of their measured mean size, and 100% of the 35 of 0.2 V or more had the right sign. The check of ωB97M-V, whose marks were 0.3 V, 50% and 85%, was passed. For the 13 with this case's charges, the mean error was +0.08, with a standard deviation of 0.17. For the 5 with this ion, the mean error was +0.23, with a standard deviation of 0.18. Too few have this ligand to give an error for those.", "scatter": "Independent searches of one solute's outer waters scatter by about 6 kJ/mol, which here is a standard deviation of about 0.08 in the value.", "standard potential against the hydrogen electrode, in V": {"ωB97M-V": 0.77, "PBE0-D3(BJ)": 0.62, "r²SCAN-D4": 0.16}, "agreement": "The 3 methods agree in sign, and span 0.61, or 79% of ωB97M-V's value. They share the structures and the model of the water, whose errors aren't in that spread."}, {"model": "with no outer waters", "equation": "[Fe(C₅H₇O₂)(H₂O)₄]²⁺ + e⁻ ⇌ [Fe(C₅H₇O₂)(H₂O)₄]⁺", "known_error": "Against 76 potentials that were measured, or follow from measured constants, ωB97M-V's values with no outer waters were 0.47 V off on average (83% of their mean size), with a mean error of +0.43. The other methods' average misses were: PBE0-D3(BJ) 0.36, r²SCAN-D4 0.27, LC-ωPBE-D3(BJ) 0.44, CCSD(T) 0.29 (on 12). Between like-charged cases that differ only in the ion or the ligand, the 104 changes were off by 29% of their measured mean size, and 99% of the 83 of 0.2 V or more had the right sign. Within one oxidation state, the 46 changes were off by 18% of their measured mean size, and 100% of the 35 of 0.2 V or more had the right sign. The check of ωB97M-V, whose marks were 0.3 V, 50% and 85%, was missed. For the 13 with this case's charges, the mean error was +0.54, with a standard deviation of 0.17. For the 5 with this ion, the mean error was +0.36, with a standard deviation of 0.45. Too few have this ligand to give an error for those.", "standard potential against the hydrogen electrode, in V": {"ωB97M-V": 1.26, "PBE0-D3(BJ)": 0.94, "r²SCAN-D4": 0.5, "LC-ωPBE-D3(BJ)": 1.23}, "agreement": "The 4 methods agree in sign, and span 0.76, or 60% of ωB97M-V's value. They share the structures and the model of the water, whose errors aren't in that spread.", "in_another_continuum": {"ωB97M-V in C-PCM": 1.58}, "repeats": {"ωB97M-V": 1.259, "ωB97M-V/def2-QZVPPD": 1.194, "ωB97M-V by Psi4": 1.271}}], "free_energy's_parts_kJ_per_mol, with H₂ as the reductant": {"ωB97M-V energy in a vacuum": 440.1, "ωB97M-V SMD solvation": 579.4, "the protons' cited hydration": -1112.5, "B3LYP-D4 nuclear motion, with spin and symmetry": -28.4, "total with no outer waters": -121.5, "ωB97M-V change to the model with outer waters": 46.9, "total with 12 outer waters": -74.5}, "species": [{"species": "[Fe(C₅H₇O₂)(H₂O)₄]²⁺", "spin": "sextet", "spins_tried": ["sextet"], "ωB97M-V_⟨S²⟩": 8.756, "coordination_number": 6, "shape": "octahedral", "opposite_each_other": ["H₂O and H₂O", "H₂O and carbonyl O of C₅H₇O₂", "H₂O and carbonyl O of C₅H₇O₂"], "bonds_to_the_centre": [{"donor": "carbonyl O of C₅H₇O₂", "B3LYP-D4_lengths_Å": [1.928, 1.95], "ωB97M-V_bond_orders": [0.42, 0.39]}, {"donor": "H₂O", "B3LYP-D4_lengths_Å": [2.088, 2.089, 2.097, 2.105], "ωB97M-V_bond_orders": [0.23, 0.23, 0.2, 0.2]}], "ωB97M-V_charges_e": {"Fe": 1.94, "C₅H₇O₂": -0.45, "H₂O, on average": 0.13}, "ωB97M-V_spin_on_the_centre": 4.33, "most_positive_proton": {"on": "O", "ωB97M-V_charge_e": 0.449, "B3LYP-D4_bond_length_Å": 0.973}, "ωB97M-V_levels_eV": {"highest filled": -9.493, "lowest empty": -1.956}, "ωB97M-V_dipole_D": 13.13, "ωB97M-V_SMD_solvation_energy_kJ_per_mol": -863.3, "B3LYP-D4_zero_point_energy_kJ_per_mol": 552.6, "symmetry_number": 2, "searched": {"relaxations by the learned potential": 880, "constitutions ranked by DFT": 82, "forms that DFT began to relax": 15}, "B3LYP-D4_harmonic_wavenumbers_cm⁻¹": "34 51 71 82 86 96 103 120 134 144 149 157 161 169 187 202 214 233 260 268 304 323 352 361 398 410 422 426 458 466 554 564 618 622 648 660 666 679 819 961 966 1026 1027 1034 1043 1208 1304 1328 1352 1356 1416 1417 1430 1434 1537 1558 1569 1573 1580 1584 3037 3038 3113 3113 3168 3168 3236 3722 3724 3728 3735 3800 3801 3805 3814", "B3LYP-D4_atoms_Å": "Fe 0.000 0.000 0.000; C 4.043 1.293 -0.515; C 2.823 0.832 0.219; O 1.788 0.592 -0.505; C 2.835 0.679 1.618; C 1.732 0.247 2.368; C 1.811 0.099 3.854; O 0.595 -0.047 1.834; H 4.320 0.533 -1.263; H 3.801 2.217 -1.067; H 4.887 1.475 0.161; H 3.758 0.906 2.149; H 1.566 -0.942 4.125; H 2.803 0.360 4.241; H 1.047 0.742 4.320; O -0.504 0.105 -2.033; O 0.435 -2.021 -0.300; O -0.747 1.938 0.227; O -1.951 -0.650 0.447; H -1.443 0.219 -2.260; H -0.007 0.730 -2.588; H -0.216 -2.555 -0.789; H 0.666 -2.529 0.497; H -1.617 2.141 -0.158; H -0.762 2.280 1.137; H -2.252 -1.499 0.081; H -2.686 -0.022 0.336", "its_clusters_with_outer_waters": [{"hydrogen_bonds_given_to_the_outer_waters": 8, "hydrogen_bonds_taken_from_them": 3, "ωB97M-V_charge_on_them_e": 0.6, "B3LYP-D4_bonds_to_the_centre_Å": {"carbonyl O of C₅H₇O₂": [1.991, 1.999], "H₂O": [2.046, 2.054, 2.06, 2.063]}, "ωB97M-V_chemical_potential_less_that_with_no_outer_waters_kJ_per_mol": -57.0}], "the_first_cluster's_B3LYP-D4_atoms_Å": "Fe 0.000 0.000 0.000; C 4.070 1.378 -0.215; C 2.812 0.858 0.412; O 1.765 0.878 -0.334; C 2.809 0.406 1.743; C 1.665 0.014 2.453; C 1.752 -0.327 3.909; O 0.487 -0.053 1.930; H 4.291 0.785 -1.117; H 3.904 2.416 -0.544; H 4.923 1.341 0.472; H 3.752 0.433 2.286; H 1.306 -1.320 4.075; H 2.786 -0.314 4.275; H 1.152 0.398 4.483; O -0.409 0.029 -2.022; O 0.854 -1.857 -0.208; O -0.880 1.846 0.256; O -1.798 -0.931 0.294; H -1.368 0.280 -2.201; H 0.139 0.697 -2.503; H 0.529 -2.410 -0.977; H 0.763 -2.438 0.605; H -1.092 2.386 -0.552; H -1.618 1.954 0.914; H -1.861 -1.528 1.099; H -2.639 -0.379 0.261; O -2.090 -2.519 2.375; H -2.255 -1.812 3.031; H -2.958 -2.886 2.066; O -4.262 -3.461 1.039; H -4.920 -2.733 0.998; H -3.798 -3.417 0.176; O -3.998 0.483 0.116; H -3.826 1.125 0.841; H -4.763 -0.072 0.396; O -1.781 -0.010 3.576; H -1.529 0.163 4.496; H -0.934 -0.045 3.075; O 0.498 -3.340 1.963; H -0.448 -3.155 2.169; H 0.546 -4.294 1.799; O -1.256 3.207 -2.035; H -1.327 4.173 -2.007; H -0.372 3.004 -2.417; O -6.013 -1.249 0.899; H -6.436 -1.024 1.743; H -6.747 -1.343 0.271; O -2.870 0.928 -2.411; H -3.349 0.799 -1.563; H -2.539 1.849 -2.373; O 1.173 2.103 -2.762; H 1.814 2.194 -3.483; H 1.683 1.854 -1.961; O -2.681 -2.997 -1.348; H -2.364 -2.189 -0.884; H -3.252 -2.673 -2.061; O -0.068 -3.434 -2.151; H 0.074 -3.070 -3.038; H -1.039 -3.360 -1.993; O -2.849 1.989 2.080; H -3.022 2.816 2.554; H -2.529 1.334 2.752"}, {"species": "[Fe(C₅H₇O₂)(H₂O)₄]⁺", "spin": "quintet", "spins_tried": ["quintet"], "ωB97M-V_⟨S²⟩": 6.009, "coordination_number": 6, "shape": "octahedral", "opposite_each_other": ["H₂O and H₂O", "H₂O and carbonyl O of C₅H₇O₂", "H₂O and carbonyl O of C₅H₇O₂"], "bonds_to_the_centre": [{"donor": "carbonyl O of C₅H₇O₂", "B3LYP-D4_lengths_Å": [2.035, 2.04], "ωB97M-V_bond_orders": [0.23, 0.23]}, {"donor": "H₂O", "B3LYP-D4_lengths_Å": [2.182, 2.193, 2.204, 2.205], "ωB97M-V_bond_orders": [0.14, 0.14, 0.14, 0.14]}], "ωB97M-V_charges_e": {"Fe": 1.42, "C₅H₇O₂": -0.74, "H₂O, on average": 0.08}, "ωB97M-V_spin_on_the_centre": 3.77, "most_positive_proton": {"on": "O", "ωB97M-V_charge_e": 0.432, "B3LYP-D4_bond_length_Å": 0.971}, "ωB97M-V_levels_eV": {"highest filled": -8.371, "lowest empty": 0.506}, "ωB97M-V_dipole_D": 6.39, "ωB97M-V_SMD_solvation_energy_kJ_per_mol": -283.9, "B3LYP-D4_zero_point_energy_kJ_per_mol": 545.1, "symmetry_number": 2, "searched": {"relaxations by the learned potential": 660, "constitutions ranked by DFT": 58, "forms that DFT began to relax": 11}, "other_forms": [{"form": "[Fe(C₅H₇O₂)(H₂O)₃]⁺", "spin": "quintet", "shape": "trigonal bipyramidal", "donors": {"carbonyl O of C₅H₇O₂": 2, "H₂O": 3}, "free_energy_above_it_with_no_outer_waters_kJ_per_mol": {"ωB97M-V": 14.2, "PBE0-D3(BJ)": 10.2, "r²SCAN-D4": 16.4, "LC-ωPBE-D3(BJ)": 8.6}}], "B3LYP-D4_harmonic_wavenumbers_cm⁻¹": "36 44 66 74 83 84 86 98 113 114 117 126 133 157 163 171 173 201 213 233 254 280 282 311 351 354 364 368 415 425 478 507 517 520 556 573 665 675 808 954 954 1025 1026 1036 1037 1215 1291 1355 1360 1375 1424 1424 1431 1439 1551 1575 1578 1581 1581 1592 3031 3032 3106 3106 3152 3153 3216 3754 3755 3756 3757 3829 3830 3832 3833", "B3LYP-D4_atoms_Å": "Fe 0.000 0.000 0.000; C 2.070 -0.387 3.824; C 1.062 0.113 2.821; O 1.146 -0.382 1.643; C 0.107 1.071 3.214; C -0.890 1.616 2.382; C -1.845 2.640 2.941; O -1.056 1.304 1.152; H 3.088 -0.187 3.449; H 1.972 -1.480 3.923; H 1.949 0.079 4.810; H 0.142 1.418 4.246; H -1.652 2.863 3.998; H -2.879 2.272 2.829; H -1.768 3.569 2.353; O -1.361 -1.704 0.324; O -1.258 0.429 -1.731; O 1.346 1.532 -0.837; O 1.167 -1.400 -1.220; H -2.258 -1.463 0.602; H -1.053 -2.344 0.986; H -0.808 0.826 -2.494; H -1.765 -0.316 -2.091; H 1.027 2.444 -0.742; H 2.241 1.537 -0.462; H 2.118 -1.217 -1.280; H 1.100 -2.335 -0.968", "its_clusters_with_outer_waters": [{"hydrogen_bonds_given_to_the_outer_waters": 8, "hydrogen_bonds_taken_from_them": 5, "ωB97M-V_charge_on_them_e": 0.26, "B3LYP-D4_bonds_to_the_centre_Å": {"carbonyl O of C₅H₇O₂": [2.073, 2.088], "H₂O": [2.16, 2.179, 2.183, 2.235]}, "ωB97M-V_chemical_potential_less_that_with_no_outer_waters_kJ_per_mol": -17.1}], "the_first_cluster's_B3LYP-D4_atoms_Å": "Fe 0.000 0.000 0.000; C 1.378 -0.779 4.104; C 0.581 -0.157 2.988; O 0.799 -0.616 1.811; C -0.347 0.858 3.288; C -1.199 1.507 2.377; C -2.168 2.542 2.881; O -1.224 1.273 1.114; H 2.452 -0.721 3.866; H 1.120 -1.849 4.180; H 1.190 -0.296 5.071; H -0.429 1.154 4.333; H -2.092 2.694 3.965; H -3.194 2.232 2.627; H -1.983 3.497 2.364; O -1.386 -1.749 0.111; O -1.086 0.713 -1.749; O 1.508 1.577 -0.043; O 1.244 -1.050 -1.420; H -2.020 -1.666 0.869; H -0.924 -2.614 0.228; H -0.502 0.811 -2.530; H -1.821 0.112 -2.006; H 1.370 2.282 -0.720; H 2.443 1.275 -0.152; H 2.151 -1.287 -1.100; H 0.894 -1.891 -1.804; O 2.172 -2.901 1.498; H 2.525 -3.212 2.346; H 1.708 -2.041 1.692; O 3.681 -1.985 -0.589; H 3.276 -2.406 0.206; H 3.680 -2.677 -1.293; O 0.591 -3.532 -2.301; H -0.114 -3.762 -2.924; H 0.316 -3.887 -1.420; O 3.334 -3.910 -2.534; H 3.640 -3.660 -3.419; H 2.352 -3.837 -2.571; O 0.051 -4.072 0.296; H -0.283 -4.872 0.727; H 0.853 -3.785 0.804; O 4.098 0.717 -0.282; H 4.044 -0.250 -0.463; H 4.535 1.096 -1.059; O -3.260 -1.285 2.037; H -3.642 -0.563 1.481; H -3.954 -1.958 2.093; O -3.133 -1.074 -1.848; H -3.413 -1.690 -2.541; H -2.554 -1.579 -1.228; O -3.857 0.752 0.254; H -2.945 1.062 0.437; H -3.772 0.212 -0.556; O 1.102 0.895 -3.426; H 1.348 0.154 -2.826; H 1.123 0.531 -4.324; O 0.893 3.406 -2.000; H -0.007 3.487 -1.607; H 0.842 2.681 -2.652; O -1.432 3.621 -0.494; H -2.276 3.574 -0.966; H -1.409 2.803 0.049"}], "run_times": ["a search by a learned potential (OrbMol-v2, with a cheap continuum), with single points by B3LYP-D4 in C-PCM water in PySCF, 2 runs (30 to 33 atoms): 526 to 1,343 s each on 16 vCPUs (AMD EPYC).", "relaxation of the likeliest forms by B3LYP-D4 in C-PCM water, in PySCF, 4 runs (27 to 30 atoms): 883 to 2,440 s each on 16 vCPUs (AMD EPYC).", "a search by a learned potential (OrbMol-v2, with a cheap continuum), with single points and forces by B3LYP-D4 in C-PCM water in PySCF, 4 runs (30 atoms): 683 to 1,091 s each on 16 vCPUs (AMD EPYC).", "a search by a learned potential (OrbMol-v2, with a cheap continuum and a closed-shell stand-in for the centre), with single points and forces by B3LYP-D4 in C-PCM water in PySCF (30 atoms): 793 s on 16 vCPUs (AMD EPYC).", "a search by a learned potential (OrbMol-v2, with a cheap continuum), with single points by B3LYP-D4 in C-PCM water in PySCF (3 atoms): 18 s on 8 vCPUs (AMD EPYC).", "relaxation of the likeliest forms by B3LYP-D4 in C-PCM water, in PySCF (3 atoms): 17 s on 4 vCPUs (AMD EPYC).", "vibrations by B3LYP-D4 in C-PCM water, in PySCF, 2 runs (2 to 3 atoms): 5 to 7 s each on 4 vCPUs (AMD EPYC).", "def2-TZVPD single points in PySCF, in four functionals in SMD water, and in ωB97M-V also in C-PCM and a vacuum, 9 runs (2 to 27 atoms): 5 to 1,672 s each on 4 vCPUs (AMD EPYC, Intel Xeon).", "def2-TZVPD single points in PySCF, in four functionals in SMD water, and in ωB97M-V also in C-PCM and a vacuum, 3 runs (30 atoms): 1,096 to 1,259 s each on 8 vCPUs (AMD EPYC).", "vibrations by B3LYP-D4 in C-PCM water, in PySCF, 3 runs (24 to 27 atoms): 1,062 to 1,710 s each on 16 vCPUs (AMD EPYC, Intel Xeon).", "a search of outer waters by a learned potential (OrbMol-v2, with a cheap continuum), 2 runs (63 atoms): 1,340 to 1,542 s each on 32 vCPUs (AMD EPYC).", "relaxation with outer waters by B3LYP-D4 in C-PCM water, in PySCF, 2 runs (63 atoms): 912 to 1,273 s each on 32 vCPUs (AMD EPYC).", "vibrations with outer waters by B3LYP-D4 in C-PCM water, in PySCF, 10 runs (63 atoms): 1,651 to 3,619 s each on 32 vCPUs (AMD EPYC, Intel Xeon).", "def2-TZVPD single points in PySCF, in three functionals in SMD water, 2 runs (63 atoms): 1,680 to 1,877 s each on 32 vCPUs (AMD EPYC, Intel Xeon).", "relaxation by B3LYP-D4 in C-PCM water, in PySCF (2 atoms): 17 s on 4 vCPUs (AMD EPYC).", "ωB97M-V/def2-QZVPPD single point in SMD water, in PySCF, 2 runs (27 atoms): 314 to 549 s each on 16 vCPUs (AMD EPYC).", "ωB97M-V/def2-QZVPPD single point in SMD water, in PySCF, 2 runs (2 to 3 atoms): 5 to 8 s each on 4 vCPUs (AMD EPYC)."]}